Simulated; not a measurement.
{"formula": "NaIn2PaBr8", "space_group": "P2/m", "property": "electric field gradients and quadrupole couplings", "method": {"name": "r²SCAN+rVV10", "program": "dft", "known_error": "In our tests on 74 crystals, 83 quadrupole couplings of various elements lay typically 10% from the measured ones, and within 25% four times in five, though small ones can be far off."}, "notes": ["The gradients are for atoms at rest. Vzz is the tensor's principal value of largest size. A coupling is the size of eQVzz/h, for the isotope's tabulated quadrupole moment Q (Stone, IAEA, INDC(NDS)-0833, 2021). A site's number counts its element's sites in the structure's order.", "Spin–orbit coupling is left out, which can move the gradients at and beside In and Pa. In our tests it moved some heavy elements' by next to nothing, and Bi's in Bi₂Se₃ by over half.", "The remaining notes are on the crystal's structure and ground state.", "Few compounds of Pa have been made, so a missing competing phase is likelier than usual.", "Where empty 5f levels set the gap, that in r²SCAN+rVV10 can be far narrower than a hybrid functional's, and we haven't tested it against measurement.", "With spin–orbit coupling a gap in r²SCAN+rVV10 is usually too narrow, so it needn't be nearer the real one than the gap without."], "caution": "Some of these results are doubtful; see the notes after them.", "values": {"sites": {"Na": {"Vzz_1e21_V_per_m2": -0.4, "asymmetry": 0.82, "isotope": "23Na", "quadrupole_coupling_size_MHz": 1.01, "highest_NQR_line_MHz": 0.561}, "In": {"Vzz_1e21_V_per_m2": 8.71, "asymmetry": 0.37, "isotope": "115In", "quadrupole_coupling_size_MHz": 163, "highest_NQR_line_MHz": 26.8}, "Pa": {"Vzz_1e21_V_per_m2": null}, "Br1": {"Vzz_1e21_V_per_m2": -12.4, "asymmetry": 0.64, "Vzz_axis": "at 87° to its shortest bond (to In)", "isotope": "79Br", "quadrupole_coupling_size_MHz": 92.8, "highest_NQR_line_MHz": 49.5}, "Br2": {"Vzz_1e21_V_per_m2": 8.95, "asymmetry": 0.29, "Vzz_axis": "towards a neighbouring Pa", "isotope": "79Br", "quadrupole_coupling_size_MHz": 66.8, "highest_NQR_line_MHz": 33.9}, "Br3": {"Vzz_1e21_V_per_m2": 9.76, "asymmetry": 0.79, "Vzz_axis": "at 13° to its shortest bond (to Pa)", "isotope": "79Br", "quadrupole_coupling_size_MHz": 72.9, "highest_NQR_line_MHz": 40.0}}}, "structure": {"cell": {"a": 6.828, "b": 8.527, "c": 7.433, "beta": 90.65}, "sites": [["Na", "1a", 0, 0, 0], ["In", "2l", 0.5, 0.2409, 0.5], ["Pa", "1b", 0, 0.5, 0], ["Br", "2m", 0.2547, 0, 0.3294], ["Br", "2n", 0.1823, 0.5, 0.3207], ["Br", "4o", 0.2478, 0.2711, 0.8793]], "relaxed_in": "r²SCAN+rVV10", "starting_structure": "a calculated one from the Alexandria database"}, "ground_state": {"method": "r²SCAN+rVV10", "program": "dft", "energy_above_hull_meV_per_atom": 83, "magnetic_order": "none"}, "notes_on_the_results": {"notes": ["In 10²¹ V/m², Vzz comes out as −10.5 (asymmetry 0.66) at Pa. That isn't given as a value, since the f shell may be partly filled, and this calculation can't be relied on for which of its orbitals are filled.", "By Löwdin's projections, Br1's p orbital along the axis of Vzz holds 1.92 electrons, and the two across it 1.78 each on average; Br2's p orbital along the axis of Vzz holds 1.63 electrons, and the two across it 1.76 each on average; Br3's p orbital along the axis of Vzz holds 1.66 electrons, and the two across it 1.80 each on average. These counts move charge from anions to cations, so they compare only between sites with like neighbours, and to about 0.03 electron. In our tests an imbalance of under 0.2 electron followed the gradient poorly.", "Where the asymmetry is near 1, Vzz's sign and axis say little."]}, "run_times": {"this_property": ["r²SCAN+rVV10 single point with electric field gradients (12 atoms, 90 k-points): 16 s on 16 vCPUs (Intel Xeon).", "r²SCAN+rVV10 single point (12 atoms, 90 k-points): 18 s on 16 vCPUs (Intel Xeon).", "Together these used 9.1 vCPU-minutes."]}}